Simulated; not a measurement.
{"formula": "Ge2Sb2S5", "space_group": "P-3m1", "property": "shifts of the vibrations at Γ with pressure", "method": {"name": "harmonic modes at Γ, from force constants by displacements in r²SCAN+rVV10, in cells with 2% less and more volume, with the shape and atoms relaxed", "program": "The DFT code, with our own scripts for the modes and their slopes", "known_error": "In our only test on a metal, Sb, the slope was nearly twice the measured one, while in 14 insulators without moments, half of 62 measured slopes, all under 10 cm⁻¹ per GPa, were met within 0.4."}, "notes": ["A Grüneisen parameter is −d ln ν/d ln V, and a slope is that times the frequency over the bulk modulus, both at zero pressure and 0 K.", "Under 50 cm⁻¹ neither a Grüneisen parameter nor a slope counts as a value, since a small error in the forces can change them much.", "In our tests, two codes' Grüneisen parameters differed by up to 0.15 for lines above 170 cm⁻¹, and mostly by up to 0.4 for those from 90 to 150, and none under 90 was compared. For a line near 90 cm⁻¹ that pressure softens fast, they were −5.9 and −4.4.", "In our tests on 20 non-magnetic metals in r²SCAN, 1.5 times the k-points along each axis changed the highest line's Grüneisen parameter by 3% or less in 18, and by 10 and 14% in the other two.", "The k-points can move a metal's low modes far: in our tests a denser mesh raised one by half in one metal, and made a large imaginary one real in another.", "Wavevectors q are in the reciprocal axes of the conventional cell.", "The values leave out spin–orbit coupling."], "caution": "Some of these results are doubtful; see the notes after them.", "structure": {"cell": {"a": 3.788, "c": 16.532}, "sites": [["Ge", "2c", 0, 0, 0.3415], ["Sb", "2d", "1/3", "2/3", 0.1121], ["S", "1a", 0, 0, 0], ["S", "2d", "1/3", "2/3", 0.4127], ["S", "2d", "1/3", "2/3", 0.7969]], "relaxed_in": "r²SCAN+rVV10", "starting_structure": "a calculated one from the Alexandria database"}, "values": {"highest_mode_slope_cm-1_per_GPa": 6.5, "highest_mode_gruneisen_parameter": 0.51, "least_gruneisen_parameter_of_modes_from_50_cm-1": -0.89, "modes": [{"frequency_cm-1": 38, "symmetry": "Eu", "allowed_in": "infrared", "gruneisen_parameter": null, "slope_cm-1_per_GPa": null, "kinetic_energy_and_motion": "Ge 42%, Sb 38%, S 20%"}, {"frequency_cm-1": 43, "symmetry": "Eg", "allowed_in": "Raman", "gruneisen_parameter": null, "slope_cm-1_per_GPa": null, "kinetic_energy_and_motion": "Ge 61%, S 24%"}, {"frequency_cm-1": 44, "symmetry": "A2u", "allowed_in": "infrared", "gruneisen_parameter": null, "slope_cm-1_per_GPa": null, "kinetic_energy_and_motion": "Ge 40%, S 33%, Sb 27%"}, {"frequency_cm-1": 55, "symmetry": "A1g", "allowed_in": "Raman", "gruneisen_parameter": 6.9, "slope_cm-1_per_GPa": 15.9, "kinetic_energy_and_motion": "Ge 67%, S 31%"}, {"frequency_cm-1": 55, "symmetry": "Eg", "allowed_in": "Raman", "gruneisen_parameter": 1.6, "slope_cm-1_per_GPa": 3.8, "kinetic_energy_and_motion": "Sb 75%"}, {"frequency_cm-1": 99, "symmetry": "A1g", "allowed_in": "Raman", "gruneisen_parameter": 0.5, "slope_cm-1_per_GPa": 2.2, "kinetic_energy_and_motion": "Sb 70%, S 29%"}, {"frequency_cm-1": 134, "symmetry": "Eu", "allowed_in": "infrared", "gruneisen_parameter": 1.4, "slope_cm-1_per_GPa": 8.1, "kinetic_energy_and_motion": "S 79%, Sb 17%; stretches Sb–S"}, {"frequency_cm-1": 178, "symmetry": "Eg", "allowed_in": "Raman", "gruneisen_parameter": -0.89, "slope_cm-1_per_GPa": -6.7, "kinetic_energy_and_motion": "S 88%; stretches Sb–S"}, {"frequency_cm-1": 202, "symmetry": "Eu", "allowed_in": "infrared", "gruneisen_parameter": -0.29, "slope_cm-1_per_GPa": -2.5, "kinetic_energy_and_motion": "S 92%; stretches Sb–S"}, {"frequency_cm-1": 212, "symmetry": "Eu", "allowed_in": "infrared", "gruneisen_parameter": 0.53, "slope_cm-1_per_GPa": 4.7, "kinetic_energy_and_motion": "S 80%, Ge 20%; stretches Ge–S"}, {"frequency_cm-1": 218, "symmetry": "Eg", "allowed_in": "Raman", "gruneisen_parameter": 0.99, "slope_cm-1_per_GPa": 9.1, "kinetic_energy_and_motion": "S 76%, Ge 23%; stretches Ge–S"}, {"frequency_cm-1": 229, "symmetry": "A2u", "allowed_in": "infrared", "gruneisen_parameter": -0.82, "slope_cm-1_per_GPa": -7.9, "kinetic_energy_and_motion": "S 96%; stretches Sb–S"}, {"frequency_cm-1": 273, "symmetry": "A2u", "allowed_in": "infrared", "gruneisen_parameter": -0.22, "slope_cm-1_per_GPa": -2.5, "kinetic_energy_and_motion": "S 76%, Sb 22%; stretches Sb–S"}, {"frequency_cm-1": 284, "symmetry": "A1g", "allowed_in": "Raman", "gruneisen_parameter": -0.65, "slope_cm-1_per_GPa": -7.8, "kinetic_energy_and_motion": "S 72%, Sb 28%; stretches Sb–S"}, {"frequency_cm-1": 299, "symmetry": "A2u", "allowed_in": "infrared", "gruneisen_parameter": 0.15, "slope_cm-1_per_GPa": 1.8, "kinetic_energy_and_motion": "S 66%, Ge 30%; stretches Ge–S"}, {"frequency_cm-1": 299, "symmetry": "A1g", "allowed_in": "Raman", "gruneisen_parameter": 0.51, "slope_cm-1_per_GPa": 6.5, "kinetic_energy_and_motion": "S 68%, Ge 32%; stretches Ge–S"}], "bulk_modulus_GPa": 24, "percent_change_of_axes_for_1_percent_of_volume": {"a": 0.11, "c": 0.78}}, "ground_state": {"method": "r²SCAN+rVV10", "program": "dft", "energy_above_hull_meV_per_atom": 141, "magnetic_order": "none"}, "notes_on_the_results": {"notes": ["If it's really a metal, free electrons largely hide the infrared lines.", "Its harmonic spectrum, by frozen waves, leaves it unsettled whether any mode is imaginary. The lowest came out at 33i cm⁻¹ at q = (1/5, 1/5, 2/5).", "The remaining notes are on the crystal's structure and ground state.", "The ground state's bands, in r²SCAN+rVV10, touch or overlap only slightly, and that functional can close a real gap."]}, "run_times": {"this_property": ["r²SCAN+rVV10 relaxation in a fixed cell, 7 runs (9 atoms, 441 k-points): from 6 s (4 steps) to 14 s (5 steps) on 16 vCPUs, summing to 73 s.", "r²SCAN+rVV10 finite-difference Γ-point phonons with their ground state, 3 runs (9 atoms, 441 k-points): 2.9 to 4.3 min each on 16 vCPUs, summing to 11 min.", "Together these used 3.2 vCPU-hours."]}}